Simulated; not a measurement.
{"formula": "CuPSe3", "space_group": "C2/m", "property": "band gap and magnetic moments under pressure", "method": {"name": "r²SCAN+rVV10, from cells of slightly less and more volume with the shape and atoms relaxed, at 0 K", "program": "dft", "known_error": "In our tests of r²SCAN on nine mostly stiff crystals without moments, the gap's dE/d ln V was on average 1.0 eV from the measured one and its dE/dP 7 meV per GPa, though a soft crystal's error per GPa can be many times that, and those tests say nothing of a magnet's slopes."}, "notes": ["Its molecules, chains or layers are only weakly bound to one another, so the modulus, and any slope per GPa, is rough.", "The remaining notes are on the crystal's structure and ground state.", "r²SCAN+rVV10 can choose the wrong magnetic order, or give one to a crystal that really has none."], "caution": "The crystal's structure or ground state is in some doubt; see the notes after the results.", "values": {"gap_slope_with_pressure_meV_per_GPa": -85.9, "gap_slope_with_log_volume_eV": 1.88, "least_direct_gap_slope_with_log_volume_eV": 1.79, "log_moment_slope_with_log_volume": 0.77, "hydrostatic_bulk_modulus_GPa": 21.8}, "structure": {"cell": {"a": 6.427, "b": 10.425, "c": 7.234, "beta": 112.26}, "sites": [["Cu", "4g", 0, 0.1757, 0], ["P", "4i", 0.4508, 0, 0.8359], ["Se", "4i", 0.2293, 0, 0.2186], ["Se", "8j", 0.2422, 0.3245, 0.258]], "relaxed_in": "r²SCAN+rVV10", "starting_structure": "a calculated one from the Alexandria database"}, "ground_state": {"method": "r²SCAN+rVV10", "program": "dft", "energy_above_hull_meV_per_atom": 0, "band_gap_eV": 0.08, "magnetic_order": "antiferromagnetic"}, "notes_on_the_results": {"notes": ["With 1% less and more volume (steps of 0.01 in ln V), and the shape and atoms relaxed, in the same magnetic order, the pressure changes by +0.23 and −0.21 GPa, which is a bulk modulus of 21.8 GPa. Each 1% of volume changes a by 0.27%, b by 0.06% and c by 0.66%, and the angles too.", "The r²SCAN+rVV10 gap changes by −19 meV when squeezed and by +18 meV when stretched, so dE/d ln V is 1.88 eV and dE/dP is −85.9 meV per GPa.", "The least direct gap changes by −18 meV when squeezed and by +17 meV when stretched, so its dE/d ln V is 1.79 eV and its dE/dP is −82.0 meV per GPa.", "The integral of the spin density's size, which is 0.12 μB per atom, changes by −0.86% when squeezed and by +0.68% when stretched, so d ln m/d ln V is 0.77.", "The remaining notes are on the crystal's structure and ground state.", "Only some starts reach its moments, and DFT often gives such a metal moments that the real one lacks, so this one's may not be real.", "In r²SCAN+rVV10, a gap as narrow as this crystal's is often half the real one, or less."]}, "run_times": {"this_property": ["r²SCAN+rVV10 relaxation in a fixed cell, 9 runs (20 atoms, 216 k-points, spin-polarised): from 40 s (1 step) to 3.7 min (4 steps) on 16 vCPUs, summing to 18 min.", "r²SCAN+rVV10 single point with band energies, 3 runs (20 atoms, 216 k-points, spin-polarised): from 65 s to 2.0 min (both of those: bands at 155 k-points) on 16 vCPUs, summing to 5.0 min.", "Together these used 6.0 vCPU-hours."]}}